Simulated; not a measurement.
{"formula": "Ce3CuSnS7", "space_group": "P6_3", "property": "a calculation that gave no result", "of": {"calculation": "the dielectric response"}, "method": {"name": "the dielectric response, for the crystal as relaxed in r²SCAN", "program": "dft"}, "notes": ["Perturbation theory here doesn't take r²SCAN with spin. So this calculation moves atoms for the vibrations and the Born charges, and takes the electronic permittivity from HSE06, or failing that from PBEsol. It also repeats the whole in PBEsol, for comparison.", "The remaining notes are on the crystal's structure and ground state.", "r²SCAN leaves the 4f electron of trivalent Ce at the Fermi level, which can make an insulator a metal. A partly filled 4f shell has several states in r²SCAN, and a calculation can end in one that is up to 0.1 eV per atom above the lowest.", "r²SCAN can choose the wrong magnetic order, or give one to a crystal that really has none."], "caution": "The crystal's structure or ground state is in some doubt; see the notes after the results.", "structure": {"cell": {"a": 10.198, "c": 6.165}, "sites": [["Ce", "6c", 0.1392, 0.3579, 0], ["Cu", "2a", 0, 0, 0.0661], ["Sn", "2b", "1/3", "2/3", 0.4273], ["S", "2b", "1/3", "2/3", 0.8114], ["S", "6c", 0.089, 0.5713, 0.261], ["S", "6c", 0.0998, 0.2509, 0.5462]], "relaxed_in": "r²SCAN", "starting_structure": "a calculated one from the Materials Project"}, "ground_state": {"method": "r²SCAN", "program": "dft", "energy_above_hull_meV_per_atom": 0, "magnetic_order": "ferromagnetic", "kind_of_order_is_decided_in_this_method": false}, "notes_on_the_results": {"notes": ["The electrons, or their response, did not reach self-consistency.", "The remaining notes are on the crystal's structure and ground state.", "The magnetic order is undecided, since the lowest states are too close to rank with confidence.", "Beside the open 4f shell of trivalent Ce, the gap in r²SCAN usually opens at the 4f levels, and one of this size was typically a third of HSE06's in our tests."]}, "run_times": {"this_calculation": ["r²SCAN finite-difference Γ-point phonons with their ground state, with its SCF unconverged, 2 runs (24 atoms, 45 k-points, spin-polarised): 4.2 to 6.2 min each on 16 vCPUs (Intel Xeon)."]}}